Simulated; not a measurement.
{"formula": "Cs3LuAs2", "space_group": "Ibam", "property": "electric field gradients and quadrupole couplings", "method": {"name": "r²SCAN+rVV10", "program": "dft", "known_error": "In our tests on 74 crystals, 83 quadrupole couplings of various elements lay typically 10% from the measured ones, and within 25% four times in five, though small ones can be far off."}, "notes": ["The gradients are for atoms at rest. Vzz is the tensor's principal value of largest size. A coupling is the size of eQVzz/h, for the isotope's tabulated quadrupole moment Q (Stone, IAEA, INDC(NDS)-0833, 2021). A site's number counts its element's sites in the structure's order.", "Spin–orbit coupling is left out, which can move the gradients at and beside Lu. In our tests it moved some heavy elements' by next to nothing, and Bi's in Bi₂Se₃ by over half."], "caution": "Some of these results are doubtful; see the notes after them.", "values": {"sites": {"Cs1": {"Vzz_1e21_V_per_m2": -18.7, "asymmetry": 0.01, "isotope": "133Cs", "quadrupole_coupling_size_MHz": 1.55, "highest_NQR_line_MHz": 0.332}, "Cs2": {"Vzz_1e21_V_per_m2": 9.63, "asymmetry": 0.93, "isotope": "133Cs", "quadrupole_coupling_size_MHz": 0.799, "highest_NQR_line_MHz": 0.155}, "Lu": {"Vzz_1e21_V_per_m2": -14.2, "asymmetry": 0.24, "isotope": "175Lu", "quadrupole_coupling_size_MHz": 1195, "highest_NQR_line_MHz": 255}, "As": {"Vzz_1e21_V_per_m2": 4.77, "asymmetry": 0.17, "Vzz_axis": "at 84° to its shortest bond (to Lu)", "isotope": "75As", "quadrupole_coupling_size_MHz": 35.9, "highest_NQR_line_MHz": 18.0}}}, "structure": {"cell": {"a": 8.51, "b": 15.936, "c": 7.25}, "sites": [["Cs", "4a", 0, 0, 0.25], ["Cs", "8j", 0.2315, 0.3158, 0], ["Lu", "4b", 0.5, 0, 0.25], ["As", "8j", 0.1774, 0.5923, 0]], "relaxed_in": "r²SCAN+rVV10", "starting_structure": "a guess, made by putting other elements into another crystal's structure, and relaxing or resizing it with learned potentials"}, "ground_state": {"method": "r²SCAN+rVV10", "program": "dft", "energy_above_hull_meV_per_atom": 2, "magnetic_order": "none"}, "notes_on_the_results": {"notes": ["By Löwdin's projections, As's p orbital along the axis of Vzz holds 1.30 electrons, and the two across it 1.36 each on average. These counts move charge from anions to cations, so they compare only between sites with like neighbours, and to about 0.03 electron. In our tests an imbalance of under 0.2 electron followed the gradient poorly.", "Where the asymmetry is near 1, Vzz's sign and axis say little.", "The remaining notes are on the crystal's structure and ground state.", "At its size, the gap in r²SCAN+rVV10 is typically 20 to 40% too narrow, by our tests, and can be under half the real one."]}, "run_times": {"this_property": ["r²SCAN+rVV10 single point with electric field gradients (12 atoms, 75 k-points): 40 s on 4 vCPUs (Intel Xeon).", "r²SCAN+rVV10 single point (12 atoms, 75 k-points): 45 s on 4 vCPUs (Intel Xeon).", "Together these used 5.7 vCPU-minutes."]}}